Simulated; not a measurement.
{"film": "CuAl2", "face": "θ-CuAl₂(101)", "precursor": "[CuI]3", "co_reactants": ["Al(CH3)3"], "about": "A calculated cycle of thermal atomic layer deposition (ALD), in growth on one face of the film itself, so it says nothing of nucleation on another material. Its values are calculated, and use a measurement only where they say so. The precursor and the process may never have been tried, and volatility wasn't calculated. * marks an adsorbed species, (g) a gas and (s) a solid. Formulas show which atoms are joined, and no multiple bonds.", "caveat": "In rev-vdW-DF2's tests of this slab with Cl, CO and an adatom, a finer k-mesh than the energies' moved an energy of adsorption by up to 0.03 eV (2.5%), a wider cell (where the site was the same) by 0.01 eV (1.1%), and more held layers by 0.11 eV (10.4%), where the percentages are of those energies' mean size. By rev-vdW-DF2's static energies this ending would take up more Al even at the film's Al-poor limit, so a lone fragment here binds to a face that would probably be partly covered. The film is taken to be this form of the crystal, though it may grow in another, or be amorphous.", "series": ["Thermal ALD on θ-CuAl₂(101) with Al(CH3)3, in which the metal's precursor changes", "Thermal ALD on θ-CuAl₂(101) from [CuI]3, in which the co-reactant changes", "Thermal ALD from [CuI]3 and Al(CH3)3, in which the film or its face changes"], "conditions": "[CuI]3 at 10 Pa for 2 s, then Al(CH3)3 at 100 Pa for 10 s, each followed by 5 s in vacuum. Single CuI units are in equilibrium with larger molecules, which are taken to land as such units with no barrier. Single Al(CH3)3 units are in equilibrium with larger molecules, which are taken to land as such units with no barrier.", "method": {"slab": "The slab was cut from the crystal at rev-vdW-DF2's lattice (a = 6.044, c = 4.870 Å), and is 6.3 Å thick, with its lowest 42% of atoms held and Al and Cu outermost. In rev-vdW-DF2 its surface energy is 20% above that of the lowest face that was tried, (001), at chemical potentials midway between those of the film's equilibria with its two neighbouring solids.", "dft": "Plane-wave PAW DFT in our DFT code. Each adsorbed fragment and each step was calculated alone on a slab about 11 to 14 Å wide. Learned potentials proposed poses and paths, and rev-vdW-DF2 gave the structures and the adsorbates' harmonic vibrations. r²SCAN+rVV10, optB88-vdW and RPBE are single points on those. optB88-vdW is close kin to rev-vdW-DF2, so their agreement shows little. RPBE has no dispersion, and can leave a molecule unbound on those structures, which acts as a false barrier to its landing, so its kinetics means little for bulky precursors.", "network": "The steps were listed by rule: the loss of each ligand, the scissions of small fragments, chosen transfers of H and of ligands, and the ways to volatile products. A step outside that list may be faster. A metal complex or silane that any of our cycles doses is taken only in the pose in which it lands, even where a step makes it on the face. Some have a form that is lower by 0.2 to about 2 eV, so such a step can be far too slow. No step here joins C* to C2*, which can matter. The co-reactant by itself runs on all this cycle's steps, which depend on the precursor's ligands, so its own deposit, and whether growth counts as self-limited, can differ greatly between cycles on one face.", "rates": "Harmonic transition-state theory, on the adsorbates' own modes less a saddle's lowest, with those under 50 cm⁻¹ raised to that, and ideal gases with their full entropy. There's no tunnelling, and equivalent paths count once. Diffusion and a molecule's landing in its adsorbed state are assumed to have no barrier. An atom joins or leaves a solid, with no barrier, as a bare adatom. On a flat face a lone one usually lies well above the solid, so the last ligand may leave more easily at a real step or island. A metal atom can also do so with one of the face's O, as at a kink, and in a further run with one halogen. Either can give etching, which may or may not be real. Where DFT's layers of a compound film's own elements, or of Al or Zn, gather into islands, atoms also pass straight between those and the solids, which can speed etching as well as growth, though a step's values are a lone adatom's. Other atoms first have to leave theirs.", "simulation": "Our own mean-field rate equations, with 15 sites a nm² and nothing fitted to measurements, ran from the clean face for up to 100 cycles. Residues can go on building up for thousands, so even a growth that isn't marked as still changing may later fall, or stop. By-products never return, one with a metal, Si or B but no C or H leaves no faster than its vapour pressure in that functional allows (where it isn't also a reactant, and the calculated solids and 100 Pa of O2 can make it up; RPBE's is often many powers of ten above the others', and can give false etching), and the face keeps its structure. In a cycle, residues stay on top and block the face, and a solid that their chemical potentials favour is only noted. The precursor was also run by itself, on the steps that all its cycles on this face share, and once more with its metal's carbides, nitrides, oxides and phosphides free to grow and one atomic layer of the film within reach. Any carbon of its own can also become graphite, with no barrier, in a third such run, and in no other. In those three its own O, and its N except on a nitride, are crowded as its other fragments are. No other solid has a surface of its own, so the model can miss the growth of an oxide that ends a real window. The cycles ended sooner only where they repeated exactly, or were very slow to integrate. Any others are marked as still changing if their deposit varied by over 5% plus 0.005 atoms a nm² in the last 30, unless they swing. A swing's mean can depend on the time steps. The metal and each calculated compound of the film's two elements can grow, with no barrier to nucleation or to mixing, though a bare metal atom reaches a compound only through its pure solid, and one atomic layer of the earlier film can react in each cycle, or in the whole of a reactant's run by itself. Many windows rest on that depth. Bare foreign adatoms that are under 1e-20 a site name no solid, unless the face also holds islands of them, or bare carbon chains.", "crowding": "A fragment's binding weakens as in DFT's layers of it, or of one with the same two or more atoms other than H, and steeply beyond the densest, which a small cell can make too sharp for a large ligand. Any other, and NH3, is raised by the layer's spreading pressure times its van der Waals footprint, and if it's volatile by at most its binding. Any attraction in DFT's layers is left out, unless single atoms gather into islands. A gas with a calculated vapour pressure counts as volatile above 1e-4 Pa, a sharp switch that can itself start or stop the growth. Only this cycle's own layers lend their curves, so another cycle on this face may crowd the same fragment differently. A molecule that may lie on top of the layer takes almost no room, so one that evaporates slowly can pile up past a layer. A metal complex's saddle is raised as its reactants are, and any other by the mean of its two sides. There are no hydrogen bonds between unlike species, so NH3 and H2O are hindered too much. In 5678 of our rev-vdW-DF2 calculations of a fragment or a saddle in a layer of another, made after this rule was chosen, the mean rise was 0.52 eV, and 0.80 eV by this rule, whose mean error was 0.50 eV (77% of the rises' mean size). 40% of those layers were of O, CO, Cl or F, and 75% on pure metals. A full layer can jam, since a step's products need their whole size in it, which can give a false lack of growth. Growth can be very sensitive to those sizes: making one residue 7% smaller cut one cycle's a hundredfold, and giving fragments that differ only in H their own sizes, in place of one, moved some onsets by over 200 K, in several functionals alike. The model also assumes that H crowds only H, that bare metal atoms crowd only each other, that a co-reactant's own O, N, halogen, Si, B, Al or Zn species crowd only each other (but for O beside a halide or oxide precursor), and that all the rest crowd each other. In DFT's layers those groups do crowd each other. The assumption stands in for a real layer's defects and for reactions on top of it, so the groups' amounts can add up to more than a real face holds. One further run has a single group."}, "checks_against_measurements": ["This model missed our pass mark against published processes (70% of each outcome right, and temperatures within 50 K, better than guessing their median and 75% in order). So did an earlier version, whose cases guided its changes. It ran at its own doses, on flat faces, and is fitted to no case, but wasn't built blind to any. Growth counted, self-limited or not, at any temperature that the paper tried, unless one foreign solid stayed favoured. The figures are rev-vdW-DF2's. Its new cases are too few for a pass. Of 6 processes that grew the metal, it grew it in 3, but all of those are just old cases with one more dose. In 6 that grew an oxide or a nitride, it grew no metal, but nothing else either. For 7 precursors, its temperatures of decomposition were a mean 219 K from the published ones (42% of the absolute temperature; +162 K with its sign), or 120 K (23%; +40 K) if their carbon can become graphite, against 85 K for guessing their median. Many of the published ones are only upper bounds, and one is disputed. On the old cases, which are no test of the changes, it grew the metal in 19 of the 24 that did (RPBE in 4, and rev-vdW-DF2 in 2 if every adsorbate crowds every other), and wrongly in 3 of the 11 that didn't. It was off by 78 K (16%; +58 K) in 18 lowest reported temperatures of growth, against 47 K for guessing, and by 267 K (50%; +255 K) in 8 of decomposition, or 126 K (24%; +37 K) with graphite, against 86 K. Temperatures outside 50 to 650 °C count as those ends, and without graphite 9 of the 15 precursors didn't decompose below 650 °C. Most of the processes that grew the metal burn the ligands of Ru, Rh or Ir, and none confirms the model's growth from a chloride, or of a silicide or an aluminide.", "The model also missed our pass mark on published processes for Co, Cu, Ni, Pt, W and four nitrides, with no silicide or aluminide among them. They were listed beforehand, but the model was then changed after runs on closely related cycles, and a few weren't calculated. In rev-vdW-DF2 it grew the metal in 13 of 15 that did (7 if every adsorbate crowds every other, and 4 in RPBE), though two of those were only a Cu precursor's own decomposition. The count stayed at 13 until more of nitrogen's steps were added, which made it 14, but that came after these results had been seen, so the gain is no test. It grew the metal in just 2 of 12 more that had been set aside as poorer tests. It grew a conducting nitride in 2 of 10 that did, and only from 450 °C. Of 28 that gave an oxide, another nitride or nothing, it wrongly grew the conductor in 11 (4 with that crowding), and nothing in 14. With O₂ or O₃ as the only co-reactant, all 12 processes of Co, Cu, Ni and W really gave oxides, but it gave the metal in 7. It was off by a mean 122 K (23% of the absolute temperature; +89 K with its sign) in 11 lowest reported temperatures of growth, most of all on the nitrides, against 79 K for guessing their median. In 11 temperatures of decomposition, many only bounds and none on Cu or Ni, it was off by 264 K (51%; +264 K), or 135 K (26%; +84 K) with graphite, against 66 K. Those figures count as 650 °C the 2 that didn't grow below that, and the 7 that didn't decompose (1 with graphite).", "Against the tabulated enthalpies of 26 whole reactions of 12 precursors (halides, carbonyls and RuO₄), for each molecule of precursor, the mean absolute error was 1.57 eV (47% of the mean size) in rev-vdW-DF2, 1.59 (47%) in r²SCAN+rVV10, 1.94 (57%) in optB88-vdW and 1.76 (52%) in RPBE. Every one was too far uphill in every method, so the methods' spread doesn't show this error. VASP repeated three of them in all but RPBE, and was a further 0.05 to 0.36 eV uphill (2% to 13% of the error). In rev-vdW-DF2, 93 differences between them of over 0.3 eV (5.1 on average) were 15% off, and 95% had the right sign. So rev-vdW-DF2 missed our pass mark (0.5 eV and 15%). For 3 that burn two precursors' ligands, the mean absolute error was 5.53 eV (8.9% of the mean size) in rev-vdW-DF2, 4.46 (7.1%) in r²SCAN+rVV10, 5.67 (9.1%) in optB88-vdW and 4.88 (7.8%) in RPBE. So rev-vdW-DF2 missed our pass mark (the same).", "Against 15 barriers of small molecules on Ru, Rh, Ir and NiAl, derived from measurements (three are those of functionals that match molecular beams, one of them RPBE), the mean absolute error was 0.41 eV (46% of the mean size) in rev-vdW-DF2, 0.50 (55%) in r²SCAN+rVV10, 0.35 (39%) in optB88-vdW and 0.16 (18%) in RPBE. On average rev-vdW-DF2 put the 7 from the gas 0.56 eV (77%) too low, the 5 splittings on the surface 0.29 eV (31%) too low and the 3 recombinations 0.28 eV (22%) too high. In rev-vdW-DF2, 29 differences between them of over 0.2 eV (0.87 on average) were 58% off, and 86% had the right sign. So rev-vdW-DF2 missed our pass mark (0.2 eV and 25%, with differences under 50% off and 85% right in sign). RPBE met it. Trends between faces are barely tested. No measured case had a halogen, a precursor or a large ligand, or was on Mo or a silicide.", "Against 9 binding energies of H, O and small molecules on Ru, Rh and Ir, derived from measurements, the mean absolute error was 0.33 eV (29% of the mean size) in rev-vdW-DF2, 0.49 (43%) in r²SCAN+rVV10, 0.33 (29%) in optB88-vdW and 0.29 (25%) in RPBE. In rev-vdW-DF2, all of them were too strong. RPBE's error is mostly that of NH₃ and two alkanes, which it binds too weakly or not at all. In rev-vdW-DF2, 7 differences between them of over 0.2 eV (0.61 on average) were 25% off, and 100% had the right sign. So rev-vdW-DF2 missed our pass mark (0.2 eV and 25%, with differences under 50% off and 85% right in sign). Trends between faces are barely tested. No measured case had a halogen, a precursor or a large ligand, or was on Mo or a compound."], "this_network": {"fragments": 35, "steps": {"with a saddle": 49, "with no saddle on their lowest proposed path": 1, "with an estimated top": 3, "dropped, since a fragment of theirs falls apart by itself": 1}, "layers": 10}, "how_steps_are_given": "Each functional's list is the reaction energy and the barrier (electronic, in eV), and log10 of the rate constant per second at 200, 300 and 400 °C. All are for the bare face, and count from reactants that lie apart, so crowding changes them. A rate is the constant times each reactant's coverage, and a landing's is for one site at its dose's pressure. The bonds and the prefactor are rev-vdW-DF2's, and the prefactor goes with the electronic barrier at 300 °C. The lists of fastest steps rank only scissions, chosen transfers and desorption, and not additions or most other reverse steps, which may be faster.", "cycle": {"simulation": "rev-vdW-DF2's at 50 °C", "outcome": "self-limited growth, off the film's composition, with solid C favoured", "its last cycle's balance for each Cu atom, to two figures, without traces but with side reactions, which an endless supply of gas can make huge": "0.14 [Al(CH3)3]2(g) + 0.71 Al(CH3)3(g) + 0.32 [CuI]3(g) → Cu(s) + 0.99 Al(CH3)2I(g) + 0.99 CH3(g)", "doubt": "For its gases to leave at 50 °C, the model's crowding has to weaken their binding: CH3's by at least 1.0 eV. On a real face they may stay, or react in another way.", "route": "One closed route along that cycle's net flows, for one unit of Cu. Others run beside it, so its net reaction needn't be the balance.", "net": {"reaction": "Al(CH3)3(g) + 1/3 [CuI]3(g) → Cu(s) + Al(CH3)2I(g) + CH3(g)", "electronic energy, and free energy at 200, 300 and 400 °C with each gas at 1 bar, in eV": {"rev-vdW-DF2": [0.82, 0.35, 0.26, 0.18], "r²SCAN+rVV10": [0.52, 0.04, -0.05, -0.13], "optB88-vdW": [0.82, 0.35, 0.26, 0.18], "RPBE": [0.97, 0.5, 0.41, 0.33]}, "agreement": "The functionals disagree on the sign at 300 °C, where they differ by up to 0.46 eV, or 188% of its mean size.", "by_other_methods": {"about": "Enthalpy at 298 K, partly from measurement. The gases and the solid's free atoms are in each method, in Gaussians, with rev-vdW-DF2's vibrations. The atoms condense by their elements' measured enthalpies of sublimation (CRC Handbook, 2000), and a compound forms from its elements in rev-vdW-DF2. It has no spin–orbit coupling, whose lowering of a heavy atom would put deposition further downhill. No rate or simulation uses it. Against the tabulated enthalpies of 12 reductions of gaseous halides and oxides by H₂, the mean absolute error was 0.46 eV (20% of the mean size) in ωB97M-V, 0.55 (23%) in ωB97M(2) and 0.35 (15%) in CCSD(T). So ωB97M-V missed our pass mark (0.5 eV and 15%). On the 26 reactions by which the slabs' methods were checked, the mean absolute error was 0.72 eV (21% of the mean size) in ωB97M-V, 0.85 (25%) in ωB97M(2) and 0.32 (9.4%) in CCSD(T). On the 3 that burn ligands, the mean absolute error was 1.68 eV (2.7% of the mean size) in ωB97M-V, 1.68 (2.7%) in ωB97M(2) and 0.32 (2.1%) in CCSD(T) (on the 1 that gave a value). No scored case had Rh or Ir.", "enthalpy_at_25_°C_eV": {"CCSD(T)": 1.08, "ωB97M-V": 0.96, "ωB97M(2)": 1.17}}}, "doses": [{"dose": "[CuI]3", "sum": "1/3 [CuI]3(g) + CH3* → Cu(s) + CH3(g) + I*", "steps": [{"step": "[CuI]3(g) → 3 CuI*", "times": "1/3", "rev-vdW-DF2": [-4.59, 0.0, 3.5, 3.5, 3.5], "r²SCAN+rVV10": [-5.46, 0.0, 3.5, 3.5, 3.4], "optB88-vdW": [-4.44, 0.0, 3.5, 3.5, 3.4], "RPBE": [-3.01, 0.0, 3.5, 3.5, 3.5]}, {"step": "CuI* → Cu* + I*", "rev-vdW-DF2": [-0.1, 0.03, 11.8, 11.8, 11.9], "r²SCAN+rVV10": [-0.11, 0.05, 11.6, 11.7, 11.8], "optB88-vdW": [-0.11, 0.02, 11.9, 11.9, 12.0], "RPBE": [-0.14, 0.03, 11.8, 11.9, 11.9], "bonds_at_the_saddle": "Cu–I 3.33 Å", "log10_prefactor": 12.1}, {"step": "CH3* → CH3(g)", "rev-vdW-DF2": [2.19, 2.19, -6.5, -2.7, 0.0], "r²SCAN+rVV10": [2.18, 2.18, -6.4, -2.6, 0.1], "optB88-vdW": [2.18, 2.18, -6.4, -2.6, 0.0], "RPBE": [1.79, 1.79, -2.3, 0.8, 2.9], "log10_prefactor": 16.6}, {"step": "Cu* → Cu(s)", "reaction_energy_eV": {"rev-vdW-DF2": 0.0, "r²SCAN+rVV10": 0.02, "optB88-vdW": -0.02, "RPBE": 0.13}}]}, {"dose": "Al(CH3)3", "sum": "Al(CH3)3(g) + I* → Al(CH3)2I(g) + CH3*", "steps": [{"step": "Al(CH3)3(g) → Al(CH3)3*", "rev-vdW-DF2": [-0.87, 0.0, 5.0, 4.9, 4.9], "r²SCAN+rVV10": [-1.08, 0.0, 5.0, 4.9, 4.9], "optB88-vdW": [-0.9, 0.0, 5.0, 4.9, 4.9], "RPBE": [-0.03, 0.0, 0.4, 0.5, 0.7]}, {"step": "Al(CH3)3* → Al(CH3)2* + CH3*, with no saddle by assumption", "note": "Many starts of Al(CH3)3* fell apart as they relaxed on the learned potential PET-MAD, so the simulation lets it split and rejoin with no saddle, beside any path that has one. DFT didn't test that.", "reaction_energy_eV": {"rev-vdW-DF2": -0.31, "r²SCAN+rVV10": -0.38, "optB88-vdW": -0.32, "RPBE": -0.43}}, {"step": "Al(CH3)2* + I* → Al(CH3)2I*", "rev-vdW-DF2": [0.15, 0.24, 8.8, 9.2, 9.6], "r²SCAN+rVV10": [0.19, 0.33, 7.8, 8.5, 8.9], "optB88-vdW": [0.16, 0.22, 9.0, 9.4, 9.7], "RPBE": [0.24, 0.31, 8.0, 8.6, 9.0], "bonds_at_the_saddle": "Al–I 3.06 Å"}, {"step": "Al(CH3)2I* → Al(CH3)2I(g)", "rev-vdW-DF2": [1.3, 1.3, 4.3, 6.5, 8.0], "r²SCAN+rVV10": [1.53, 1.53, 1.9, 4.5, 6.4], "optB88-vdW": [1.32, 1.32, 4.1, 6.4, 7.9], "RPBE": [0.41, 0.41, 13.0, 13.1, 13.1], "log10_prefactor": 17.9}]}]}, "competing_reactions": {"fastest_steps_of_each_reactant_and_ligand": {"CuI*": [{"step": "CuI* → Cu* + I*", "values": "as above"}, {"step": "Al(CH3)3* + CuI* → Al(CH3)3I* + Cu*", "note": "Its lowest proposed path had no saddle. Any further barrier is the height of a pose on that path over the lowest one. In DFT further bonds parted beyond its top.", "rev-vdW-DF2": [0.28, 0.28], "r²SCAN+rVV10": [0.44, 0.44, 8.6, 9.5, 10.2], "optB88-vdW": [0.22, 0.22, 11.5, 11.8], "RPBE": [0.06, 0.36, 8.8, 9.5, 10.1], "log10_prefactor": 13.4}, {"step": "CuI* + Al* → AlI* + Cu*", "rev-vdW-DF2": [0.1, 0.32, 9.1, 9.7, 10.1], "r²SCAN+rVV10": [0.23, 0.52, 6.9, 7.9, 8.6], "optB88-vdW": [0.05, 0.29, 9.4, 9.9], "RPBE": [-0.15, 0.26, 9.7, 10.2, 10.5], "bonds_at_the_saddle": "Cu–I 3.11 Å, I–Al 2.81 Å", "log10_prefactor": 12.5}, {"step": "CuI* → CuI(g)", "rev-vdW-DF2": [3.29, 3.29, -18.4, -12.5, -8.3], "r²SCAN+rVV10": [3.84, 3.84, -24.3, -17.3, -12.5], "optB88-vdW": [3.23, 3.23, -17.8, -12.0, -7.9], "RPBE": [2.54, 2.54, -10.5, -5.9, -2.8], "log10_prefactor": 16.4}], "Al(CH3)3*": [{"step": "Al(CH3)3* → Al(CH3)2* + CH3*", "rev-vdW-DF2": [-0.31, 0.02, 12.6, 12.6, 12.7], "r²SCAN+rVV10": [-0.38, 0.01, 12.7, 12.7, 12.7], "optB88-vdW": [-0.32, 0.01, 12.7, 12.7, 12.7], "RPBE": [-0.43, 0.01, 12.7, 12.7, 12.7], "bonds_at_the_saddle": "Al–C 2.79 Å", "log10_prefactor": 12.8}, {"step": "Al(CH3)3* + CuI* → Al(CH3)3I* + Cu*", "values": "as above"}, {"step": "Al(CH3)3* → Al(CH3)3(g)", "rev-vdW-DF2": [0.87, 0.87, 8.7, 10.1, 11.1], "r²SCAN+rVV10": [1.08, 1.08, 6.4, 8.3, 9.5], "optB88-vdW": [0.9, 0.9, 8.4, 9.9], "RPBE": [0.03, 0.03, 13.0, 13.1, 13.1], "log10_prefactor": 17.8}], "CH3*": [{"step": "CH3* → CH2* + H*", "rev-vdW-DF2": [0.57, 1.35, -0.9, 1.4, 3.0], "r²SCAN+rVV10": [0.5, 1.33, -0.6, 1.6, 3.2], "optB88-vdW": [0.6, 1.42, -1.6, 0.8, 2.5], "RPBE": [0.72, 1.47, -2.1, 0.4, 2.2], "bonds_at_the_saddle": "C–H 1.92 Å", "log10_prefactor": 13.3}, {"step": "CH3* → CH3(g)", "values": "as above"}]}, "the_precursor_alone": {"about": "One dose and purge of the precursor on the clean face at 400 °C, in rev-vdW-DF2's simulation.", "gases_given_off_less_taken_up_per_nm2": {"I2(g)": 77000, "[CuI]3(g)": -51000, "[CuI]4(g)": -210, "I(g)": 13, "AlI3(g)": 10, "[CuI]2(g)": -0.29, "CuI(g)": -0.16}, "left_on_each_nm2": {"Cu*": 6.5, "I*": 5.3, "CuI*": 0.45}, "doubt": "For its gases to leave at 400 °C, the model's crowding has to weaken their binding: I2's by at least 1.2 eV. On a real face they may stay, or react in another way.", "one_of_its_routes": "[CuI]3(g) → 3 Cu(s) + 3/2 I2(g)", "steps": [{"step": "[CuI]3(g) → 3 CuI*", "values": "as above"}, {"step": "CuI* → Cu* + I*", "times": "3", "values": "as above"}, {"step": "2 I* → I2(g)", "times": "3/2", "note": "No minimum was found for I2*, whose pieces stand for it.", "rev-vdW-DF2": [3.49, 3.49, -20.9, -14.6, -10.2], "r²SCAN+rVV10": [3.94, 3.94, -25.8, -18.6, -13.6], "optB88-vdW": [3.51, 3.51, -21.2, -14.9, -10.4], "RPBE": [2.81, 2.81, -13.7, -8.7, -5.1], "log10_prefactor": 16.0}, {"step": "Cu* → Cu(s)", "times": "3", "values": "as above"}]}, "by_thermodynamics": {"about": "Each reactant's most favourable overall reaction by itself or with the film, whatever its rate, among the calculated solids and this network's gases, by rev-vdW-DF2's free energy at 300 °C.", "[CuI]3": {"reaction": "4 CuAl2(s) + [CuI]3(g) → AlI3(s) + 7 CuAl(s)", "electronic energy, and free energy at 200, 300 and 400 °C with each gas at 1 bar, in eV": {"rev-vdW-DF2": [-4.59, -3.45, -3.22, -3.0], "r²SCAN+rVV10": [-5.38, -4.24, -4.02, -3.8], "optB88-vdW": [-4.88, -3.74, -3.52, -3.29], "RPBE": [-2.66, -1.52, -1.29, -1.07]}, "agreement": "The functionals agree on the sign at 300 °C, where they differ by up to 2.73 eV, or 91% of its mean size."}, "Al(CH3)3": {"reaction": "3 CuAl2(s) + Al(CH3)3(g) → Al4C3(s) + 3 CuAl(s) + 9/2 H2(g)", "electronic energy, and free energy at 200, 300 and 400 °C with each gas at 1 bar, in eV": {"rev-vdW-DF2": [-0.13, -2.18, -2.44, -2.7], "r²SCAN+rVV10": [-0.29, -2.34, -2.6, -2.87], "optB88-vdW": [-0.52, -2.57, -2.83, -3.1], "RPBE": [1.31, -0.74, -1.0, -1.27]}, "agreement": "The functionals agree on the sign at 300 °C, where they differ by up to 1.83 eV, or 83% of its mean size."}}, "decomposition_in_the_gas": {"method": "Single points in Gaussian bases in our DFT code, on PBE0-D3(BJ) structures, for the single steps that a search with the learned potential OrbMol-v2 found likeliest. Saddles have transition-state theory's rates, and bonds that break without one a ceiling, from rejoining at every collision. The rates are for 10 Pa of the vapour in 100 Pa of N2, and are forward ones alone, so less is lost where the products rejoin. Surfaces, chains and routes of several steps aren't counted, and can be far faster. Against 5 measured rates of silanes' and aluminium alkyls' eliminations at high pressure, the rates were off by a mean factor of 18.1 in ωB97M-V, 19.8 in PBE0-D3(BJ) and 86.0 in r²SCAN-D4. As free-energy barriers, in ωB97M-V, 8 differences between them of over 0.2 eV (0.68 on average) were 29% off, and 100% had the right sign. So ωB97M-V missed our pass mark (tenfold, with differences under 50% off and 85% right in sign). No transition metal's rate was checked, nor the slowing at low pressure. These rates aren't in the simulation.", "[CuI]3": {"fastest_at_400_°C": "CuI → Cu + I", "doubts": ["These are the rates of the route through single CuI alone, and neither the vapour's rate nor a ceiling on it: at 300 °C it's mostly oligomers, which may decompose far faster by themselves."], "log10 of the calculated channels' forward rate per second at 200, 300 and 400 °C": {"ωB97M-V": [-33.1, -24.8, -18.9], "PBE0-D3(BJ)": [-33.4, -25.0, -19.1], "r²SCAN-D4": [-36.4, -27.5, -21.3], "ωB97M(2)": [-36.5, -27.6, -21.3]}, "notes_on_the_results": {"doubts": ["The splitting of Cu2I2 or Cu3I3 or Cu4I4 isn't counted as decomposition. In ωB97M-V, under 0.1% of the formula units in 10 Pa are single CuI at 100 °C, and under 0.1% at 400 °C. The total lacks their reactions with each other, and the oligomers' own channels."]}}, "Al(CH3)3": {"fastest_at_400_°C": "Al(CH3)3 → Al(CH3)2 + CH3", "log10 of a ceiling on the calculated channels' forward rate per second at 200, 300 and 400 °C": {"ωB97M-V": [-21.6, -14.8, -9.9], "PBE0-D3(BJ)": [-18.9, -12.6, -8.1], "r²SCAN-D4": [-17.6, -11.4, -7.1], "ωB97M(2)": [-21.1, -14.3, -9.6], "CCSD(T)": [-20.3, -13.7, -9.0]}}}}, "simulated_growth": {"about": "Simulated every 25 °C. Growth is the metal's atoms a nm² in the last cycle, and counts from 0.15. It's unlimited, as in chemical vapour deposition, if it's over 30 or if a dose of the precursor by itself still deposits over a quarter as much after 200 to 1,900 s of it, on the shared steps, which lack any traps or routes that this cycle's add. That deposit may then still be changing, by tenfold or more. What one reactant deposits otherwise is named at about that share, and etching is a net loss of the metal. Such rates assume an endless supply of gas. Self-limited growth needn't be saturated, since the cycle may clear the residues that stop a reactant by itself. A window is where growth is self-limited, the metal's share of the deposit is within 9 at.% of the film's, the precursor doesn't go on depositing with its residues, and no foreign solid is named. One is named only if it's favoured at the end of every dose (in unlimited growth, of the precursor's), among the elements and the incomplete set of compounds, nearly all binary, that were calculated. The face also has to hold over one atom a nm² of each of its foreign elements, even if only in whole ligands, so a solid may be favoured within a window too. Of several, the one that gains most for each of its atoms is named, though another may be more stable. All four functionals put every checked deposition from a halide, a carbonyl or RuO4 too far uphill, by about half of its enthalpy's mean size, so a lack of growth, or etching, may be false even where they agree.", "doubt": "For this halide the functionals may err downhill. rev-vdW-DF2's enthalpy of 1/4 [CuI]4(g) → Cu(s) + 1/2 I2(g) at 25 °C is 0.16 eV, 62% under ωB97M-V's 0.42 (which uses the metal's measured sublimation), and optB88-vdW's is near it. So their growth, above all by the precursor alone, may be false or begin too cold. Any metal from the precursor by itself grows at this compound face's rates, though it would soon cover the face, so such growth may be false. In rev-vdW-DF2 CuI's dose is over 10,000 times its vapour pressure at 50 to 175 °C, so it would probably just condense there. The model doesn't let it, so any growth there may be false. Near or below the simulated amounts of Cu* and I*, DFT's layers rebuild the face or react, so their saturation is unsure, and a real face may go on reacting.", "rev-vdW-DF2": {"outcomes": {"75 to 175 °C": "unlimited growth, off the film's composition, with solid CuI favoured", "200 to 500 °C": "unlimited growth, off the film's composition", "525 to 575 °C": "unlimited growth, off the film's composition, with solid C favoured", "600 to 625 °C": "unlimited growth, off the film's composition, with solid C favoured; the co-reactant by itself, from the clean face, goes on depositing its own metal", "650 °C": "unlimited growth, with solid C favoured; the co-reactant by itself, from the clean face, goes on depositing its own metal"}, "°C": [100, 150, 200, 250, 300, 350, 400], "Cu in a cycle": [19, 210, 1900, 10000, 42000, 120000, 150000], "Al in a cycle": [0, 0.09, 9.0, 100, 740, 3900, 16000], "Cu from the precursor alone": [14, 210, 1900, 11000, 44000, 130000, 150000], "atoms from Al(CH3)3 alone, in one dose after a long exposure of the clean face": [0, 0.047, 0.86, 10, 70, 340, 1300]}, "r²SCAN+rVV10": {"outcomes": {"50 °C": "unlimited growth, off the film's composition, with solid C favoured", "75 to 200 °C": "unlimited growth, off the film's composition, with solid CuI favoured", "225 to 425 °C": "unlimited growth, off the film's composition", "450 °C": "unlimited growth, off the film's composition, with solid C favoured", "475 to 500 °C": "unlimited growth, off the film's composition, with solid C favoured; the co-reactant by itself, from the clean face, goes on depositing its own metal", "525 to 600 °C": "unlimited growth, with solid C favoured; the co-reactant by itself, from the clean face, goes on depositing its own metal", "625 to 650 °C": "unlimited growth, off the film's composition, with solid C favoured; the co-reactant by itself, from the clean face, goes on depositing its own metal"}, "°C": [100, 150, 200, 250, 300, 350, 400], "Cu in a cycle": [75, 930, 7300, 37000, 140000, 240000, 240000], "Al in a cycle": [0, 3.0, 51, 510, 3200, 16000, 60000], "Cu from the precursor alone": [68, 920, 7300, 37000, 140000, 240000, 240000], "atoms from Al(CH3)3 alone, in one dose after a long exposure of the clean face": [0.011, 0.52, 10, 110, 760, 3900, 16000]}, "optB88-vdW": {"outcomes": {"50 to 75 °C": "self-limited growth, off the film's composition, with solid C favoured", "125 to 200 °C": "unlimited growth, off the film's composition, with solid CuI favoured", "225 to 475 °C": "unlimited growth, off the film's composition", "500 to 625 °C": "unlimited growth, off the film's composition, with solid C favoured", "650 °C": "unlimited growth, off the film's composition, with solid C favoured; the co-reactant by itself, from the clean face, goes on depositing its own metal"}, "°C": [100, 150, 200, 250, 300, 350, 400], "Cu in a cycle": [7.9, 45, 430, 2800, 12000, 38000, 78000], "Al in a cycle": [0, 0, 0.83, 17, 150, 880, 4000], "Cu from the precursor alone": [1.9, 39, 430, 2800, 13000, 41000, 78000], "atoms from Al(CH3)3 alone, in one dose after a long exposure of the clean face": [0, 0, 0.11, 1.4, 11, 58, 240]}, "RPBE": {"°C": [100, 150, 200, 250, 300, 350, 400], "Cu in a cycle": [4.2, 4.2, 4.3, 7.2, 20, 30, 70], "Al in a cycle": [0, 0, 0, 0.45, 8.8, 19, 74], "Cu from the precursor alone": [0, 0.0066, 0.061, 0.38, 1.6, 5.8, 17], "atoms from Al(CH3)3 alone, in one dose after a long exposure of the clean face": [0, 0, 0, 0.012, 0.32, 3.7, 30]}, "rev-vdW-DF2, if every adsorbate crowds every other": {"50 to 175 °C": "unlimited growth, off the film's composition, with solid CuI favoured", "200 to 650 °C": "unlimited growth, off the film's composition"}, "rev-vdW-DF2, if a metal atom can join or leave the film with one halogen, as at a kink": {"50 °C": "self-limited growth, off the film's composition, with solid C favoured", "75 to 175 °C": "unlimited growth, off the film's composition, with solid CuI favoured", "200 to 500 °C": "unlimited growth, off the film's composition", "525 to 575 °C": "unlimited growth, off the film's composition, with solid C favoured", "600 to 625 °C": "unlimited growth, off the film's composition, with solid C favoured; the co-reactant by itself, from the clean face, goes on depositing its own metal", "650 °C": "unlimited growth, with solid C favoured; the co-reactant by itself, from the clean face, goes on depositing its own metal"}}, "one_simulated_cycle": {"about": "Cycle 100 of rev-vdW-DF2's simulation at 50 °C, on each nm². Only the largest amounts are given.", "doses": [{"dose": "[CuI]3", "gases_given_off_less_taken_up": {"CH3(g)": 1.9, "[CuI]3(g)": -0.62, "[CuI]4(g)": -0.017, "I2(g)": 0.0093}, "left_after_its_purge": {"Cu*": 6.5, "CH3*": 5.2, "I*": 2.4, "H*": 0.22, "Al(CH3)3I*": 0.22}, "change_in_solids": {"Cu(s)": 1.9}}, {"dose": "Al(CH3)3", "gases_given_off_less_taken_up": {"Al(CH3)2I(g)": 1.9, "Al(CH3)3(g)": -1.4, "[Al(CH3)3]2(g)": -0.27}, "left_after_its_purge": {"CH3*": 7.2, "Cu*": 6.5, "I*": 0.43, "H*": 0.22, "Al(CH3)3I*": 0.22}, "change_in_solids": {}}]}, "simulated_window_up_to_400_°C": {"rev-vdW-DF2": "none", "r²SCAN+rVV10": "none", "optB88-vdW": "none", "RPBE": "none", "agreement": "No functional has one.", "rev-vdW-DF2, if every adsorbate crowds every other": "none", "rev-vdW-DF2, if a metal atom can join or leave the film with one halogen, as at a kink": "none", "self-limited growth, without the window's other conditions": {"rev-vdW-DF2": "50 °C", "r²SCAN+rVV10": "none", "optB88-vdW": "50 to 100 °C", "RPBE": "50 to 325 °C"}}}